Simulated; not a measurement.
{"material": "RuGa on O-terminated diamond(001)", "family": "contacts to diamond", "design": {"semiconductor": "diamond", "face": "(001)", "contact": "RuGa", "termination": "O"}, "name": "RuGa on O-terminated diamond(001)", "semiconductor": "diamond", "semiconductor_face": "(001)", "contact": "RuGa", "contact_structure": "relaxed from COD 1523920", "contact_space_group": "Pm-3m", "spin": "none, so any magnetic order is left out", "terminating_element": "O", "segregated_element": null, "method": "Periodic cells of alternating semiconductor and contact, each with two interfaces and its own orientation of the contact, which takes the strain. The learned potential PET-MAD chose each cell's endings and arrangement. Our DFT code then relaxed all but the semiconductor's middle in r²SCAN (PAW, 480 eV). A barrier joins r²SCAN's Fermi level to the bulk's HSE06 band edges through the electrostatic potential in that middle, with spin–orbit coupling in the valence edge. It and the interface energy are means of the cell's two interfaces. The interface energy is against the bulk semiconductor and the strained contact, whose strain energy is the learned potential's, at the chemical potentials given, which are in the middle of any range that is left free, and against the pure element for any added atoms. That with no reservoir has each cell at the potentials that favour it least, of those that the two crystals allow. A relaxation has settled once its forces are under 0.12 eV/Å and the next step promises under 0.03 eV, or once they are under 0.35 eV/Å and two steps have gained under 0.03 eV.", "check_against_measurements": {"summary": "This method failed its comparison with measurements on such contacts. Against published hole barriers of 38 contacts on bare or terminated diamond, it was 0.62 eV off (root mean square), and 0.31 eV too high on average. The difference between two contacts or terminations was 0.66 eV off, which ties with the 0.67 eV of predicting none. Compounds and interface energies are unchecked. That comparison came before terminated faces were made to keep their order, and a rerun of most of those cases was no better. The calculated gap is 5.30 eV, against a measured 5.47 (as quoted by Baumann and Nemanich, Journal of Applied Physics 83, 2072, 1998). So these values are this method's, and aren't known to be a real contact's.", "properties": {}}, "notes": ["with one cell, the barrier is that of the arrangement found, and another search could give a different one", "the interface energy includes the added atoms' binding, against their own gas or crystal, so it can be negative", "every interface is clean and at 0 K; the search lets the outer 3 to 4 Å of each crystal mix, which for a reactive metal can take up most or all of the contact, as that may be only 11 Å thick", "the search is short and can miss the lowest arrangement, and the barriers have no image lowering or band bending", "the k-mesh is shifted to leave out the zone's centre, so states at a band's very edge aren't sampled; a negative barrier means that the Fermi level lies in the band, and its size is rough", "VASP supplied the band edges' small steps from the k-mesh to the true extrema, and the spin–orbit shift", "each face has one terminating atom for each of its outer atoms, and the search favoured arrangements that keep that layer on it under the contact"], "electron_barrier_eV": 2.92, "hole_barrier_eV": 2.38, "hse06_band_gap_eV": 5.3, "interface_energy_J_per_m2": -1.88, "interface_energy_with_no_reservoir_J_per_m2": -1.54, "values_are": "means over the cells", "cells_without_a_result": 0, "barrier_standard_error_eV": 0.52, "barrier_standard_error_is": "from the 0.52 eV by which such a contact's cells usually scatter", "chemical_potentials_against_the_elements_eV": {"C": 0.0, "Ru": -0.32, "Ga": -0.32}, "cells": [{"contact_face": "(110)", "contact_strains_percent": [2.8, -3.0], "area_angstrom2": 38.0, "formula": "C114Ga21O12Ru16", "electron_barrier_eV": 2.92, "hole_barrier_eV": 2.38, "interface_energy_J_per_m2": -1.88, "rough_electron_barriers_at_the_semiconductors_upper_and_lower_faces_from_the_field_in_its_middle_eV": [2.72, 3.11], "k_mesh": [6, 4, 1], "largest_force_eV_per_angstrom": 0.267, "relaxation_settled": true, "thickest_mixed_layer_angstrom": 0.0, "contact_atoms": 37, "contact_atoms_over_3.6_angstrom_from_the_semiconductors": 30, "structure_from_the_learned_potential": {"lattice_angstrom": [[5.035, 0.0, 0.0], [0.0, 7.553, 0.0], [-0.212, -2.638, 34.004]], "species": ["Ga", "Ga", "Ru", "Ga", "Ru", "Ru", "Ru", "Ga", "Ga", "Ga", "O", "O", "O", "O", "O", "O", "C", "C", "C", "C", "C", "C", "C", "C", "C", "C", "C", "C", "C", "C", "C", "C", "C", "C", "C", "C", "C", "C", "C", "C", "C", "C", "C", "C", "C", "C", "C", "C", "C", "C", "C", "C", "C", "C", "C", "C", "C", "C", "C", "C", "C", "C", "C", "C", "C", "C", "C", "C", "C", "C", "C", "C", "C", "C", "C", "C", "C", "C", "C", "C", "C", "C", "C", "C", "C", "C", "C", "C", "C", "C", "C", "C", "C", "C", "C", "C", "C", "C", "C", "C", "C", "C", "C", "C", "C", "C", "C", "C", "C", "C", "C", "C", "C", "C", "C", "C", "C", "C", "C", "C", "C", "C", "C", "C", "C", "C", "C", "C", "C", "C", "O", "O", "O", "O", "O", "O", "Ga", "Ga", "Ga", "Ru", "Ru", "Ru", "Ga", "Ga", "Ga", "Ru", "Ga", "Ru", "Ga", "Ru", "Ga", "Ru", "Ga", "Ru", "Ga", "Ru", "Ga", "Ru", "Ga", "Ru", "Ga", "Ru", "Ga"], "cartesian_positions_angstrom": [[4.608, 1.077, -12.021], [2.728, 3.6, -11.934], [0.274, 3.656, -11.928], [1.223, 6.157, -11.876], [3.723, 6.126, -11.846], [2.053, 1.084, -11.612], [3.908, 2.421, -10.023], [4.305, 4.796, -9.95], [3.512, 7.399, -9.813], [1.236, 1.326, -9.278], [4.954, 7.522, -8.451], [2.569, 2.558, -8.425], [0.085, 2.61, -8.344], [2.384, 7.48, -8.304], [3.836, 5.044, -7.922], [1.277, 5.044, -7.873], [4.59, 7.546, -7.115], [2.968, 2.518, -7.101], [4.615, 2.53, -7.07], [2.485, 5.041, -7.066], [0.011, 5.039, -7.058], [2.924, 7.54, -7.05], [4.947, 1.256, -6.264], [2.6, 1.256, -6.25], [2.566, 3.772, -6.248], [5.001, 6.305, -6.237], [2.56, 6.299, -6.214], [4.989, 3.774, -6.222], [1.256, 1.264, -5.429], [1.258, 3.747, -5.386], [1.256, 6.325, -5.366], [3.781, 6.264, -5.295], [3.773, 3.807, -5.293], [3.777, 1.259, -5.276], [1.259, 0.017, -4.479], [1.258, 2.512, -4.48], [1.258, 5.031, -4.475], [3.777, 2.524, -4.424], [3.778, 7.546, -4.423], [3.777, 5.036, -4.415], [2.518, 0.0, -3.561], [2.518, 2.518, -3.561], [2.518, 5.036, -3.561], [0.0, 0.0, -3.561], [0.0, 2.518, -3.561], [0.0, 5.036, -3.561], [2.518, 1.259, -2.67], [2.518, 3.777, -2.67], [2.518, 6.294, -2.67], [0.0, 1.259, -2.67], [0.0, 3.777, -2.67], [5.036, 6.294, -2.67], [3.777, 6.294, -1.78], [3.777, 1.259, -1.78], [3.777, 3.777, -1.78], [1.259, 6.294, -1.78], [1.259, 1.259, -1.78], [1.259, 3.777, -1.78], [3.777, 7.553, -0.89], [3.777, 2.518, -0.89], [3.777, 5.036, -0.89], [1.259, 7.553, -0.89], [1.259, 2.518, -0.89], [1.259, 5.036, -0.89], [0.0, 5.036, 0.0], [0.0, 0.0, 0.0], [0.0, 2.518, 0.0], [2.518, 5.036, 0.0], [2.518, 0.0, 0.0], [2.518, 2.518, 0.0], [0.0, 6.294, 0.89], [0.0, 1.259, 0.89], [0.0, 3.777, 0.89], [2.518, 6.294, 0.89], [2.518, 1.259, 0.89], [2.518, 3.777, 0.89], [1.259, 3.777, 1.78], [1.259, 6.294, 1.78], [1.259, 1.259, 1.78], [3.777, 3.777, 1.78], [3.777, 6.294, 1.78], [3.777, 1.259, 1.78], [1.259, 5.036, 2.67], [1.259, 7.553, 2.67], [1.259, 2.518, 2.67], [3.777, 5.036, 2.67], [3.777, 7.553, 2.67], [3.777, 2.518, 2.67], [2.518, 2.518, 3.561], [2.518, 5.036, 3.561], [2.518, 0.0, 3.561], [5.036, 2.518, 3.561], [5.036, 5.036, 3.561], [5.036, 0.0, 3.561], [5.033, 3.785, 4.438], [0.001, 1.249, 4.445], [2.519, 3.783, 4.442], [2.519, 1.251, 4.447], [-0.005, 6.296, 4.46], [2.519, 6.296, 4.461], [1.259, 1.246, 5.329], [1.256, 3.789, 5.319], [3.778, 3.783, 5.325], [3.779, 1.251, 5.337], [3.775, 6.298, 5.361], [1.257, 6.294, 5.356], [1.261, 2.521, 6.167], [3.774, 2.517, 6.191], [1.258, -0.002, 6.255], [3.777, 7.557, 6.262], [3.778, 5.03, 6.238], [1.258, 5.031, 6.244], [0.022, 2.527, 7.042], [2.494, 2.529, 7.047], [5.034, 0.017, 7.159], [5.02, 5.014, 7.139], [2.52, 0.013, 7.158], [2.532, 5.017, 7.137], [5.023, 3.726, 7.994], [2.521, 3.725, 7.992], [5.023, 1.311, 8.008], [2.519, 1.309, 8.009], [0.009, 6.279, 8.052], [2.518, 6.276, 8.056], [1.252, 1.487, 8.745], [1.257, 3.776, 8.82], [3.767, 1.668, 8.864], [3.767, 3.34, 8.861], [3.788, 6.242, 8.881], [1.266, 6.239, 8.928], [1.247, 2.508, 9.636], [1.273, 4.899, 9.687], [1.282, 7.246, 9.823], [3.748, 1.153, 10.107], [3.814, 6.133, 10.097], [3.789, 3.696, 10.197], [2.813, 4.836, 11.482], [4.186, 2.228, 11.548], [0.948, 7.276, 11.661], [1.858, 5.971, 13.448], [0.163, 1.036, 13.482], [3.501, 3.511, 13.539], [0.986, 3.505, 13.595], [2.676, 0.98, 13.65], [4.365, 6.023, 13.659], [0.163, 4.769, 15.735], [2.672, 4.769, 15.725], [1.827, 2.249, 15.745], [4.35, 2.255, 15.72], [3.519, 7.285, 15.727], [1.004, 7.277, 15.692], [3.52, 3.514, 17.842], [1.003, 3.508, 17.848], [0.157, 0.982, 17.84], [2.674, 0.996, 17.842], [1.84, 6.033, 17.855], [4.359, 6.022, 17.849], [1.848, 2.254, 19.955], [4.361, 2.255, 19.95], [3.517, 7.294, 19.949], [1.014, 7.266, 20.005], [0.168, 4.759, 19.965], [2.668, 4.787, 19.996]]}, "structure_relaxed_in_r2scan": {"lattice_angstrom": [[5.035, 0.0, 0.0], [0.0, 7.553, 0.0], [-0.274, -2.731, 34.108]], "species": ["Ga", "Ga", "Ru", "Ga", "Ru", "Ru", "Ru", "Ga", "Ga", "Ga", "O", "O", "O", "O", "O", "O", "C", "C", "C", "C", "C", "C", "C", "C", "C", "C", "C", "C", "C", "C", "C", "C", "C", "C", "C", "C", "C", "C", "C", "C", "C", "C", "C", "C", "C", "C", "C", "C", "C", "C", "C", "C", "C", "C", "C", "C", "C", "C", "C", "C", "C", "C", "C", "C", "C", "C", "C", "C", "C", "C", "C", "C", "C", "C", "C", "C", "C", "C", "C", "C", "C", "C", "C", "C", "C", "C", "C", "C", "C", "C", "C", "C", "C", "C", "C", "C", "C", "C", "C", "C", "C", "C", "C", "C", "C", "C", "C", "C", "C", "C", "C", "C", "C", "C", "C", "C", "C", "C", "C", "C", "C", "C", "C", "C", "C", "C", "C", "C", "C", "C", "O", "O", "O", "O", "O", "O", "Ga", "Ga", "Ga", "Ru", "Ru", "Ru", "Ga", "Ga", "Ga", "Ru", "Ga", "Ru", "Ga", "Ru", "Ga", "Ru", "Ga", "Ru", "Ga", "Ru", "Ga", "Ru", "Ga", "Ru", "Ga", "Ru", "Ga"], "cartesian_positions_angstrom": [[4.655, 1.146, -12.074], [2.754, 3.654, -12.007], [0.304, 3.688, -11.998], [1.307, 6.175, -11.95], [3.817, 6.218, -11.949], [2.106, 1.131, -11.637], [3.972, 2.488, -10.072], [4.28, 4.871, -10.039], [3.56, 7.449, -9.862], [1.264, 1.339, -9.29], [4.971, 7.536, -8.429], [2.569, 2.548, -8.422], [0.077, 2.572, -8.338], [2.423, 7.483, -8.328], [3.81, 5.055, -7.932], [1.259, 5.029, -7.871], [4.588, 7.551, -7.111], [2.966, 2.518, -7.112], [4.605, 2.524, -7.073], [2.491, 5.035, -7.073], [0.003, 5.036, -7.064], [2.929, 7.541, -7.069], [4.956, 1.257, -6.263], [2.593, 1.257, -6.262], [2.56, 3.767, -6.247], [4.993, 6.304, -6.24], [2.559, 6.298, -6.228], [4.994, 3.771, -6.227], [1.259, 1.26, -5.432], [1.258, 3.748, -5.383], [1.258, 6.322, -5.38], [3.775, 6.266, -5.296], [3.774, 3.805, -5.3], [3.774, 1.257, -5.285], [1.259, 0.01, -4.484], [1.259, 2.509, -4.486], [1.259, 5.035, -4.478], [3.776, 2.524, -4.428], [3.776, 7.549, -4.426], [3.776, 5.033, -4.422], [2.518, 0.0, -3.561], [2.518, 2.518, -3.561], [2.518, 5.036, -3.561], [0.0, 0.0, -3.561], [0.0, 2.518, -3.561], [0.0, 5.036, -3.561], [2.518, 1.259, -2.67], [2.518, 3.777, -2.67], [2.518, 6.294, -2.67], [0.0, 1.259, -2.67], [0.0, 3.777, -2.67], [5.036, 6.294, -2.67], [3.777, 6.294, -1.78], [3.777, 1.259, -1.78], [3.777, 3.777, -1.78], [1.259, 6.294, -1.78], [1.259, 1.259, -1.78], [1.259, 3.777, -1.78], [3.777, 7.553, -0.89], [3.777, 2.518, -0.89], [3.777, 5.036, -0.89], [1.259, 7.553, -0.89], [1.259, 2.518, -0.89], [1.259, 5.036, -0.89], [0.0, 5.036, 0.0], [0.0, 0.0, 0.0], [0.0, 2.518, 0.0], [2.518, 5.036, 0.0], [2.518, 0.0, 0.0], [2.518, 2.518, 0.0], [0.0, 6.294, 0.89], [0.0, 1.259, 0.89], [0.0, 3.777, 0.89], [2.518, 6.294, 0.89], [2.518, 1.259, 0.89], [2.518, 3.777, 0.89], [1.259, 3.777, 1.78], [1.259, 6.294, 1.78], [1.259, 1.259, 1.78], [3.777, 3.777, 1.78], [3.777, 6.294, 1.78], [3.777, 1.259, 1.78], [1.259, 5.036, 2.67], [1.259, 7.553, 2.67], [1.259, 2.518, 2.67], [3.777, 5.036, 2.67], [3.777, 7.553, 2.67], [3.777, 2.518, 2.67], [2.518, 2.518, 3.561], [2.518, 5.036, 3.561], [2.518, 0.0, 3.561], [5.036, 2.518, 3.561], [5.036, 5.036, 3.561], [5.036, 0.0, 3.561], [5.038, 3.783, 4.443], [0.001, 1.25, 4.449], [2.518, 3.784, 4.443], [2.52, 1.251, 4.451], [0.005, 6.298, 4.462], [2.519, 6.297, 4.462], [1.26, 1.259, 5.334], [1.26, 3.796, 5.325], [3.778, 3.791, 5.325], [3.779, 1.256, 5.34], [3.78, 6.298, 5.354], [1.262, 6.307, 5.362], [1.26, 2.531, 6.182], [3.777, 2.528, 6.19], [1.262, 0.013, 6.266], [3.782, 7.556, 6.264], [3.777, 5.04, 6.24], [1.26, 5.04, 6.25], [0.014, 2.536, 7.05], [2.504, 2.533, 7.049], [5.039, 0.016, 7.171], [5.018, 5.027, 7.14], [2.524, 0.016, 7.17], [2.536, 5.024, 7.14], [5.022, 3.738, 7.996], [2.525, 3.73, 7.994], [5.038, 1.326, 8.01], [2.513, 1.326, 8.014], [0.007, 6.28, 8.065], [2.521, 6.274, 8.065], [1.256, 1.484, 8.783], [1.256, 3.757, 8.831], [3.773, 1.673, 8.86], [3.768, 3.359, 8.871], [3.786, 6.255, 8.9], [1.267, 6.202, 8.962], [1.25, 2.558, 9.654], [1.282, 4.888, 9.677], [1.299, 7.176, 9.889], [3.769, 1.173, 10.098], [3.818, 6.136, 10.106], [3.792, 3.697, 10.195], [2.824, 4.782, 11.597], [4.222, 2.193, 11.589], [0.934, 7.207, 11.712], [1.875, 5.944, 13.524], [0.158, 0.984, 13.533], [3.505, 3.461, 13.583], [0.991, 3.463, 13.636], [2.672, 0.948, 13.67], [4.381, 5.99, 13.695], [0.179, 4.741, 15.755], [2.687, 4.728, 15.768], [1.82, 2.202, 15.77], [4.35, 2.217, 15.766], [3.526, 7.254, 15.76], [1.009, 7.248, 15.743], [3.534, 3.491, 17.868], [1.015, 3.485, 17.883], [0.17, 0.954, 17.893], [2.685, 0.969, 17.882], [1.864, 6.003, 17.892], [4.38, 5.99, 17.887], [1.846, 2.229, 20.005], [4.362, 2.225, 19.978], [3.504, 7.252, 19.995], [1.0, 7.237, 20.027], [0.184, 4.73, 20.033], [2.68, 4.754, 20.03]]}}], "notes_on_the_results": {"notes": ["the search could add or remove atoms at the chemical potentials given, as if from a reservoir, and the interface energy includes what that gained; had the two crystals been their only source, with pure elements left over, the same cells would give −1.54 J/m², or less if those elements reacted in turn"]}, "run_times": ["structure search with the learned potential PET-MAD, 4 runs (156 to 224 atoms): 822 to 1,475 s each on 16 vCPUs (AMD EPYC, Intel Xeon).", "r²SCAN relaxation in our DFT code (163 atoms): 391 s on 16 vCPUs (Intel Xeon).", "r²SCAN single point in our DFT code (163 atoms): 577 s on 16 vCPUs (Intel Xeon)."]}